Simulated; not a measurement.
{"formula": "CoTcF6", "space_group": "R-3", "property": "orbital make-up of the electronic states", "method": {"name": "r²SCAN+U (U = 2.3 eV on Co), with Löwdin's projections of the states", "program": "our DFT code", "known_error": "In our tests on eleven compounds of Cr to Ni, VASP's U, which acts on other orbitals than our DFT code's, gave the d states 1 to 9 points more of the valence edge, in one made the lowest empty state another band's, and moved the d states' centre up by up to 0.4 eV and the anion's p down by up to 0.6 in the five where those were compared, while another choice of orbitals often changes a share by 10 to 60% of itself."}, "notes": ["Our DFT code projects the states on free atoms' orbitals, made orthogonal by Löwdin's method, and our own script averages over energy, so counts and shares are approximate.", "A shell's centre is the mean energy of the middle 80% of its filled states, over all its element's atoms, and its marks are the means around their 10% and 90% points. Its count includes its share of the bonds, so a formally empty shell has one too.", "What a shell has below the lowest energy that is counted, as in the 2s bands of N, O and F, is left out, so its count can be short.", "Energies are from the valence-band top, and states are counted down to −12 eV. A shell may have gaps between its marks, so its centre is a mean and needn't be a level. Weight in a distant band can pull a mark far out, and the centre too.", "The U lowers the filled states of the shell that it acts on and raises the empty ones, so these figures depend on its size.", "The shares of the highest filled and the lowest empty state are means over any states that are degenerate with them. Those within 0.3 eV can differ, since a flatter band nearby can outweigh that state.", "The rest of the states lies in shells that aren't named, such as most elements' outer s, or in no orbital, as between the atoms. Most metals' empty p shells aren't projected on, so their neighbours' counts and shares take in part of that weight.", "The remaining notes are on the crystal's structure and ground state.", "r²SCAN+U can choose the wrong magnetic order, or give one to a crystal that really has none."], "caution": "The crystal's structure or ground state is in some doubt; see the notes after the results.", "values": {"filled_shells": {"Co 3d": {"electrons_per_atom": 7.1, "centre_eV": -2.47, "lower_mark_eV": -5.8, "upper_mark_eV": -0.5}, "Tc 4d": {"electrons_per_atom": 4.5, "centre_eV": -3.35, "lower_mark_eV": -6.9, "upper_mark_eV": -0.2}, "F 2p": {"electrons_per_atom": 5.6, "centre_eV": -4.43, "lower_mark_eV": -6.4, "upper_mark_eV": -2.7}}, "shares_within_0.3_eV_of_the_valence_band_top_percent": {"Tc 4d": 47, "F 2p": 29, "Co 3d": 22, "the rest": 1}, "shares_within_0.3_eV_of_the_conduction_band_bottom_percent": {"Tc 4d": 82, "F 2p": 17, "the rest": 1}, "shares_of_the_highest_filled_state_percent": {"Tc 4d": 40, "Co 3d": 30, "F 2p": 29, "the rest": 1}, "shares_of_the_lowest_empty_state_percent": {"Tc 4d": 83, "F 2p": 14, "the rest": 4}}, "structure": {"cell": {"a": 5.14, "c": 13.727}, "sites": [["Co", "3a", 0, 0, 0], ["Tc", "3b", 0, 0, 0.5], ["F", "18f", 0.0099, 0.3759, 0.2486]], "relaxed_in": "r²SCAN+U (U = 2.3 eV on Co)", "starting_structure": "a calculated one from the Alexandria database"}, "ground_state": {"method": "r²SCAN+U", "program": "our DFT code", "energy_above_hull_meV_per_atom": 0, "magnetic_order": "ferrimagnetic"}, "notes_on_the_results": {"notes": ["The remaining notes are on the crystal's structure and ground state.", "The electrons with a U may settle in several states, and this is the lowest that a search found in this cell.", "The crystal has moments on Tc, which has no U, and in our tests on such compounds the gap in r²SCAN+U was typically a third of HSE06's."]}, "run_times": {"this_property": ["Our DFT code, r²SCAN+U single point with density of states (8 atoms, 6×6×6 k-mesh, 13×13×13 k-mesh for the density of states, spin-polarised): 36 s on 16 vCPUs (Intel Xeon)."]}}